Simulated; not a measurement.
{"formula": "RhIrPt6", "space_group": "C2/m", "property": "orbital make-up of the electronic states", "method": {"name": "r²SCAN, with Löwdin's projections of the states", "program": "our DFT code", "known_error": "In our tests on 61 crystals, our DFT code and VASP agreed within 0.05 eV on a centre and 1 point on a share nine times in ten, but another choice of orbitals often changes a share by 10 to 60% of itself, and typically moves a centre by 0.1 eV, or by 0.3 for an early metal's d and 0.7 for a metal's p."}, "notes": ["Our DFT code projects the states on free atoms' orbitals, made orthogonal by Löwdin's method, and our own script averages over energy, so counts and shares are approximate.", "A shell's centre is the mean energy of the middle 80% of its filled states, over all its element's atoms, and its marks are the means around their 10% and 90% points. Its count includes its share of the bonds, so a formally empty shell has one too.", "Energies are from the Fermi level, and states are counted down to −12 eV. A shell may have gaps between its marks, so its centre is a mean and needn't be a level. Weight in a distant band can pull a mark far out, and the centre too.", "Densities of states are of both spins, and are converged to about 5%, except beside narrow peaks and in dips. Those at the Fermi level are averaged over about 0.1 eV, so beside a steep edge they take in its tail.", "The rest of the states lies in shells that aren't named, such as most elements' outer s, or in no orbital, as between the atoms. Most metals' empty p shells aren't projected on, so their neighbours' counts and shares take in part of that weight.", "These states are calculated without spin–orbit coupling, which would split Ir 5d and Pt 5d.", "The remaining notes are on the crystal's structure and ground state.", "The magnetic orders were compared without spin–orbit coupling, which is strong on Rh, and can change which is lowest.", "r²SCAN can give a metal moments that are too large, or that the real one lacks, and can choose the wrong order."], "structure": {"cell": {"a": 8.769, "b": 3.911, "c": 7.81, "beta": 116.44}, "sites": [["Rh", "2a", 0, 0, 0], ["Ir", "2c", 0, 0, 0.5], ["Pt", "4i", 0.2498, 0, 0.3748], ["Pt", "4i", 0.2498, 0, 0.8752], ["Pt", "4i", 0.4996, 0, 0.2506]], "relaxed_in": "r²SCAN", "starting_structure": "a calculated one from the Alexandria database"}, "values": {"filled_shells": {"Rh 4d": {"electrons_per_atom": 8.2, "centre_eV": -2.74, "lower_mark_eV": -5.8, "upper_mark_eV": -0.5}, "Ir 5d": {"electrons_per_atom": 7.9, "centre_eV": -3.29, "lower_mark_eV": -6.4, "upper_mark_eV": -0.6}, "Pt 5d": {"electrons_per_atom": 8.9, "centre_eV": -3.67, "lower_mark_eV": -6.4, "upper_mark_eV": -0.8}}, "states_at_the_fermi_level_per_eV_per_atom": 1.31, "mean_states_per_eV_per_atom_in_ranges_from_the_fermi_level": {"−1.5 to 0 eV": 1.22, "−0.3 to 0 eV": 1.41, "0 to 0.3 eV": 1.34, "0 to 1.5 eV": 0.71}, "shares_at_the_fermi_level_percent": {"Pt 5d": 63, "Ir 5d": 17, "Rh 4d": 15, "the rest": 4}, "states_at_the_fermi_level_per_eV_per_atom_of_its_element": {"Rh 4d": 1.62, "Ir 5d": 1.83, "Pt 5d": 1.11}}, "ground_state": {"method": "r²SCAN", "program": "our DFT code", "energy_above_hull_meV_per_atom": 35, "magnetic_order": "ferromagnetic"}, "notes_on_the_results": {"notes": ["Within 1.5 eV of the Fermi level the density of states, per eV and atom and averaged over about 0.1 eV, is highest (1.44) at −0.15 eV. Within 1.5 eV of the Fermi level it is lowest (0.26) at +1.30 eV."]}, "run_times": {"this_property": ["Our DFT code, r²SCAN single point with density of states (8 atoms, 10×10×10 k-mesh, 19×19×19 k-mesh for the density of states, spin-polarised): 3.5 min on 16 vCPUs (AMD EPYC)."]}}